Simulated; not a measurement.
{"formula": "Sr6Bi2NS", "space_group": "Fm-3m", "property": "electric field gradients and quadrupole couplings", "method": {"name": "r²SCAN+rVV10", "program": "dft", "known_error": "In our tests on 74 crystals, 83 quadrupole couplings of various elements lay typically 10% from the measured ones, and within 25% four times in five, though small ones can be far off."}, "notes": ["The gradients are for atoms at rest. Vzz is the tensor's principal value of largest size. A coupling is the size of eQVzz/h, for the isotope's tabulated quadrupole moment Q (Stone, IAEA, INDC(NDS)-0833, 2021).", "Spin–orbit coupling is left out, which can move the gradients at and beside Bi. In our tests it moved some heavy elements' by next to nothing, and Bi's in Bi₂Se₃ by over half."], "values": {"sites": {"Sr": {"Vzz_1e21_V_per_m2": -15.1, "asymmetry": 0.0, "Vzz_axis": "along ⟨100⟩ (towards a neighbouring N)", "isotope": "87Sr", "quadrupole_coupling_size_MHz": 111, "highest_NQR_line_MHz": 18.6}, "Bi": {"Vzz_1e21_V_per_m2": null}, "N": {"Vzz_1e21_V_per_m2": 0.0}, "S": {"Vzz_1e21_V_per_m2": 0.0}}}, "structure": {"cell": {"a": 10.829}, "sites": [["Sr", "24e", 0.2358, 0, 0], ["Bi", "8c", 0.25, 0.25, 0.25], ["N", "4a", 0, 0, 0], ["S", "4b", 0.5, 0.5, 0.5]], "relaxed_in": "r²SCAN+rVV10", "starting_structure": "a calculated one from the Alexandria database"}, "ground_state": {"method": "r²SCAN+rVV10", "program": "dft", "energy_above_hull_meV_per_atom": 94, "magnetic_order": "none"}, "notes_on_the_results": {"notes": ["In 10²¹ V/m², Vzz comes out as −0.01 (asymmetry 0.00) at Bi. That isn't given as a value, since this run lacks the harder PAW data that we use for that element.", "Among the atoms of Sr, Vzz lies along 3 different directions.", "The remaining notes are on the crystal's structure and ground state.", "The crystal's relaxation began in space group I4/mmm with 10 atoms in the primitive cell, and ended within 0.03 Å of the higher symmetry of space group Fm-3m."]}, "run_times": {"this_property": ["r²SCAN+rVV10 single point with electric field gradients, 2 runs (10 atoms): 12 s (600 k-points) and 19 s (11×11×11 k-mesh) on 16 vCPUs (AMD EPYC)."]}}